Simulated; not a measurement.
{"title": "Pd dissolved in W₂C", "series": ["Guests in W₂C, between the sites", "Guests in W₂C, on the C site", "Guests in W₂C, on the W site", "Pd in conducting carbides, between the sites", "Pd in conducting carbides, on a metal's site", "Pd in conducting carbides, on a non-metal's site"], "method": "Plane-wave PAW DFT in our DFT code, in a neutral periodic cell of the ideal crystal, of fixed size, at 0 K, with no zero-point energy or spin–orbit coupling. The learned potential PET-OMat-S 1.0 proposed starting structures, and gives none of the values. r²SCAN relaxed them with quicker settings: a 2×2×2 k-mesh, a smearing of 0.2 eV, coarser grids, larger cores for a host's late metals, and plane waves that fade out around 390 eV. r²SCAN's energies are single points at those structures, on a 6×6×6 mesh (interpolated from a coarser one) with that cutoff at 390 eV and a search for lower electronic and magnetic states, and are extrapolated from a smearing of 0.1 eV to none. PBEsol, RPBE and optB86b-vdW gave single points on the coarse mesh, with spin only where r²SCAN has moments and with those structures stretched to each one's own lattice, and take r²SCAN's correction for the mesh.", "definitions": "A solution energy is that of putting one guest atom in the crystal, and is positive where that costs energy. The guest comes from face-centred cubic Pd. A removed host atom goes to a reservoir at either of two limits. Each is where the host meets that pure element (body-centred cubic W; diamond) or, if that comes first, where the other element's vacancies cost nothing. Each method has its own limits, which are named as in r²SCAN. These are outer bounds, which ignore antisites, the host's other compounds and any that the guest would form. A relaxation volume is by how much the defect would swell the crystal at a fixed shape (which the bulk modulus also assumes), from the cell's pressure. The strain energy is roughly what that swelling would take off the solution energy, and hasn't been taken off. A route's highest saddle includes the making of any vacancy, and so is its activation energy in equilibrium, along its easiest direction. Routes and sites that aren't listed aren't compared, and may be lower.", "known_errors": "These solution energies haven't been checked against measurements. Interstitials' barriers in compounds haven't been checked against measurements. In compounds, activation energies were on average 51% off the measured ones, and 9 of 10 were too high. That misses our mark for the values. In tests, a final mesh 1.6 times as dense moved 9 solution energies by 0.03 eV on average (0.9% of their size, and 0.06 eV at most). Cells of twice the size moved 15 solution energies by 0.05 eV on average (1.4% of their size, and 0.19 eV at most). VASP in our DFT code's place moved 9 solution energies by 0.01 eV on average (0.3% of their size, and 0.03 eV at most).", "host": {"name": "W₂C", "structure": "ε-Fe₂N type, a hexagonal metal with half its octahedral holes filled", "space_group": "P-31m (162)", "r²SCAN lattice constants, Å": [5.226, 5.226, 4.745], "r²SCAN bulk modulus, GPa": 352, "supercell": "108 sites, at least 11.48 Å from their images", "formation energy, eV per atom": {"r²SCAN": -0.03, "PBEsol": -0.08, "RPBE": -0.05, "optB86b-vdW": -0.07}, "r²SCAN mean Bader charges, e": {"W": 0.89, "C": -1.78}, "r²SCAN chemical potentials, in eV from the pure elements'": {"W-rich": {"W": 0.0, "C": -0.08}, "C-rich": {"W": -0.04, "C": 0.0}}}, "sites": {"on the W site": {"solution energy, eV": {"against pure W": {"r²SCAN": 1.08, "PBEsol": 1.19, "RPBE": 1.1, "optB86b-vdW": 1.15}, "W-rich": {"r²SCAN": 1.08, "PBEsol": 1.17, "RPBE": 1.08, "optB86b-vdW": 1.13}, "C-rich": {"r²SCAN": 1.04, "PBEsol": 1.07, "RPBE": 1.02, "optB86b-vdW": 1.05}}, "agreement": "r²SCAN, PBEsol, RPBE and optB86b-vdW put its value against pure W from 1.08 to 1.19 eV, a spread of 10% of r²SCAN's value.", "in r²SCAN": {"guest's nearest atoms' distances, Å": {"C": [2.12, 2.23, 2.23]}, "guest's Bader charge, e": -0.16, "guest's Bader volume, Å³": 15.0, "guest's moment, μB": 0.0, "relaxation volume, Å³": 1.4, "those distances in the perfect crystal, Å": {"C": [2.1, 2.12, 2.12]}, "guest's distance from the site, Å": 0.31, "largest move of a host atom, Å": 0.18, "strain energy of the fixed cell, eV": 0.0, "atoms around the guest (x y z from it, Å)": "C -0.96 -1.67 0.87; C -0.99 1.36 -1.46; C 1.68 -0.18 -1.46; W 0.86 1.48 2.21; W -1.83 -0.22 2.11; W 0.72 -1.70 2.11; W -0.14 2.86 -0.25; W 2.55 1.30 -0.25; W 0.78 1.35 -2.60; W -2.72 1.38 -0.27; W 2.56 -1.66 -0.27; W -2.76 -1.70 -0.19; W -0.09 -3.24 -0.19; W -1.85 -0.07 -2.70; W 0.87 -1.64 -2.70; C 1.65 2.85 0.86"}}, "on the C site": {"solution energy, eV": {"against pure C": {"r²SCAN": 4.86, "PBEsol": 5.09, "RPBE": 4.88, "optB86b-vdW": 4.81}, "W-rich": {"r²SCAN": 4.77, "PBEsol": 4.88, "RPBE": 4.78, "optB86b-vdW": 4.66}, "C-rich": {"r²SCAN": 4.86, "PBEsol": 5.09, "RPBE": 4.88, "optB86b-vdW": 4.81}}, "agreement": "r²SCAN, PBEsol, RPBE and optB86b-vdW put its value against pure C from 4.81 to 5.09 eV, a spread of 6% of r²SCAN's value.", "in r²SCAN": {"guest's nearest atoms' distances, Å": {"W": [2.38, 2.38, 2.38, 2.82, 2.82, 2.82]}, "guest's Bader charge, e": -0.74, "guest's Bader volume, Å³": 15.6, "guest's moment, μB": 0.0, "relaxation volume, Å³": 12.8, "those distances in the perfect crystal, Å": {"W": [2.1, 2.1, 2.1, 2.1, 2.1, 2.1]}, "guest's distance from the site, Å": 1.53, "largest move of a host atom, Å": 0.62, "strain energy of the fixed cell, eV": 0.13, "atoms around the guest (x y z from it, Å)": "W 1.15 -2.00 0.58; W 1.15 2.00 0.58; W -2.31 0.00 0.58; W 1.84 0.00 -2.13; W -0.92 -1.59 -2.13; W -0.92 1.59 -2.13; W 1.61 0.00 2.67; W -0.81 -1.40 2.67; W -0.81 1.40 2.67; C 2.61 -1.52 -0.85; C 2.61 1.52 -0.85; C 0.01 -3.02 -0.85; C 0.01 3.02 -0.85; C -2.62 -1.50 -0.85; C -2.62 1.50 -0.85; C 0.00 0.00 -3.18; W 3.41 0.00 0.37; W -1.71 -2.96 0.37; W -1.71 2.96 0.37", "each Wyckoff site's energy over the lowest, with the quicker settings, eV": [["1a", 0.0], ["2d", 0.62]]}}, "added, as an interstitial": {"solution energy, eV": {"r²SCAN": 4.18, "PBEsol": 4.16, "RPBE": 4.28, "optB86b-vdW": 3.99}, "agreement": "r²SCAN, PBEsol, RPBE and optB86b-vdW put it from 3.99 to 4.28 eV, a spread of 7% of r²SCAN's value.", "in r²SCAN": {"form": "The guest lies off the sites, 2.11 Å from the nearest.", "guest's nearest atoms' distances, Å": {"C": [2.2, 2.2], "W": [2.52, 2.52, 2.52, 2.52, 2.52, 2.52]}, "guest's Bader charge, e": -0.4, "guest's Bader volume, Å³": 13.6, "guest's moment, μB": 0.0, "relaxation volume, Å³": 14.1, "atoms around the guest (x y z from it, Å)": "C 0.00 0.00 -2.20; C 0.00 0.00 2.20; W -1.04 -1.80 -1.42; W 1.04 -1.80 1.42; W -2.08 0.00 1.42; W 2.08 0.00 -1.41; W -1.04 1.80 -1.41; W 1.04 1.80 1.42; C 0.00 -3.00 0.00; C 2.60 -1.50 0.00; C -2.60 -1.50 0.00; C -2.60 1.50 0.00; C 2.60 1.50 0.00; C 0.00 3.01 0.00", "strain energy of the fixed cell, eV": 0.16}}}, "compared": {"W-rich": {"lowest of these sites": {"r²SCAN": "W site", "PBEsol": "W site", "RPBE": "W site", "optB86b-vdW": "W site"}, "each route's highest saddle over the guest on its lowest site, eV": {"as an interstitial": {"r²SCAN": 4.84, "PBEsol": 4.7, "RPBE": 4.81, "optB86b-vdW": 4.55}, "by W vacancies": {"r²SCAN": 4.18, "PBEsol": 4.63, "RPBE": 4.11, "optB86b-vdW": 4.37}}, "lowest of these routes": {"r²SCAN": "by W vacancies", "PBEsol": "by W vacancies", "RPBE": "by W vacancies", "optB86b-vdW": "by W vacancies"}}, "C-rich": {"lowest of these sites": {"r²SCAN": "W site", "PBEsol": "W site", "RPBE": "W site", "optB86b-vdW": "W site"}, "each route's highest saddle over the guest on its lowest site, eV": {"as an interstitial": {"r²SCAN": 4.88, "PBEsol": 4.8, "RPBE": 4.86, "optB86b-vdW": 4.63}, "by W vacancies": {"r²SCAN": 4.14, "PBEsol": 4.52, "RPBE": 4.06, "optB86b-vdW": 4.29}}, "lowest of these routes": {"r²SCAN": "by W vacancies", "PBEsol": "by W vacancies", "RPBE": "by W vacancies", "optB86b-vdW": "by W vacancies"}}}, "run_times": ["r²SCAN relaxation of the perfect supercell, in our DFT code (108 atoms): 67 s on 16 vCPUs (AMD EPYC).", "r²SCAN single points at the full cutoff, on the fine mesh with a search for lower electronic states, and on the coarse mesh, in our DFT code (108 atoms): 390 s on 32 vCPUs (AMD EPYC).", "single points in PBEsol, RPBE, optB86b-vdW, in our DFT code (108 atoms): 149 s on 8 vCPUs (AMD EPYC).", "relaxations of a reference crystal or molecule in each functional, in our DFT code, 8 runs (1 to 9 atoms): 4 to 70 s each on 8 vCPUs (AMD EPYC, Intel Xeon).", "a search for single sites' forms with the learned potential PET-OMat-S 1.0, which only proposes structures, 2 runs (108 atoms): 99 to 255 s each on 4 vCPUs (AMD EPYC).", "r²SCAN relaxations of one site, in our DFT code, 2 runs (108 atoms): 219 to 398 s each on 8 vCPUs (AMD EPYC 9755).", "r²SCAN single points at the full cutoff, on the fine mesh with a search for lower electronic states, and on the coarse mesh, in our DFT code, 6 runs (108 to 109 atoms): 30 to 36 s each on one H100.", "single points in PBEsol, RPBE, optB86b-vdW, in our DFT code, 3 runs (108 to 109 atoms): 12 to 31 s each on one H100.", "a search for forms and paths with the learned potential PET-OMat-S 1.0, which only proposes structures (109 atoms): 873 s on 8 vCPUs (AMD EPYC).", "a stretch of the search for the lowest path, which is many r²SCAN relaxations and elastic bands, in our DFT code (109 atoms): 197 s on one H100."]}